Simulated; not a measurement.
{"formula": "BaAuSbTe3", "space_group": "P2_1/m", "property": "surface energy and band edges", "of": {"face": "(1 1 -1)", "termination": "Te, with Ba at 0.55 Å beneath it as cut"}, "method": {"name": "r²SCAN+rVV10 on a slab, with HSE06 for the band edges that are marked so", "program": "dft", "known_error": "In our tests on ten faces, ionisation energies were on average 0.4 eV off in HSE06 and 0.8 in r²SCAN, and up to 1.1 and 1.7 too low (MgO), and seven faces' affinities 0.3 and 0.4 eV off on average, and up to 0.9 and 1.2; the surface energy is untested."}, "notes": ["The cut parts a slightly buckled plane of atoms, and a face that ends in the whole plane can have very different values.", "The cut breaks 5.8 Ba–Te (3.47 to 3.55 Å), 3.9 Sb–Te (3.06 to 3.09 Å) and 1.9 Au–Te (2.89 Å) bonds per nm², besides 1.9 Ba–Au (3.52 Å) and 1.0 Au–Au (2.88 Å) contacts, for the two new faces together.", "The slab is bare and stoichiometric. A learned potential (PET-OMat) chose its cut and starting positions, from which r²SCAN+rVV10 relaxed it, with its middle held. A reconstruction may have been missed.", "The remaining notes are on the crystal's structure and ground state.", "The ground state's two gaps alone don't show whether spin–orbit coupling has inverted the bands.", "Without spin–orbit coupling, a narrow gap in r²SCAN+rVV10 of a compound of Sb, Te, Hg or Tl can be too wide as well as too narrow.", "With spin–orbit coupling a gap in r²SCAN+rVV10 is usually too narrow, unless the bands are inverted, so it needn't be nearer the real one than the gap without."], "caution": "Some of these results are doubtful; see the notes after them.", "structure": {"cell": {"a": 9.136, "b": 4.484, "c": 9.882, "beta": 102.77}, "sites": [["Ba", "2e", 0.177, 0.25, 0.2611], ["Au", "2e", 0.0686, 0.25, 0.5811], ["Sb", "2e", 0.6643, 0.25, 0.1428], ["Te", "2e", 0.114, 0.25, 0.8793], ["Te", "2e", 0.5605, 0.25, 0.8323], ["Te", "2e", 0.7489, 0.25, 0.4644]], "relaxed_in": "r²SCAN+rVV10", "starting_structure": "a calculated one from the Alexandria database", "slab": {"atoms": 60, "thickness_A": 19.2, "surface_cell": {"a": 10.18, "b": 10.85, "gamma": 111.3}}}, "values": {"surface_energy_J_per_m2": 0.41, "ionisation_energy_eV": 3.99, "electron_affinity_eV": 3.52, "ionisation_energy_hse06_eV": 4.18, "electron_affinity_hse06_eV": 3.39, "gap_at_face_eV": 0.47, "tensile_surface_stress_averaged_over_directions_N_per_m": 0.4, "outer_atoms_move_out_from_slab_middle_A": {"Te": 0.09}}, "ground_state": {"method": "r²SCAN+rVV10", "program": "dft", "energy_above_hull_meV_per_atom": 65, "magnetic_order": "none"}, "notes_on_the_results": {"notes": ["Relaxing moves Au atoms by up to 1.8 Å, so the values are of a face that has rearranged, and may no longer end as it was cut.", "The surface stress isn't converged with thickness: a thinner slab gives 0.2 N/m.", "The values leave out spin–orbit coupling, which takes the crystal's gap from 0.47 to 0.32 eV, and can move both band edges. If it inverts the bands, the real face may have states that cross the gap.", "Another cut of this face gives 0.4 J/m²."]}, "run_times": {"this_property": ["The learned potential PET-OMat, first guess at the structure, which DFT may not use (12 atoms): 11 s on 4 vCPUs (AMD EPYC).", "The learned potential PET-OMat, screening and relaxations of candidate slabs, 3 runs (at most 128 atoms): from 55 s (1 face) to 4.7 min (15 faces) on 16 vCPUs, summing to 6.6 min.", "r²SCAN+rVV10 relaxation in a fixed cell, 8 runs (cell with vacuum): from 29 s (36 atoms, 15 k-points, 5 steps) to 11 min (60 atoms, 9 k-points, 21 steps) on 16 vCPUs, summing to 18 min.", "r²SCAN+rVV10 single point, 14 runs: from 9 s (12 atoms, 112 k-points) to 93 s (60 atoms, 9 k-points, cell with vacuum) on 16 vCPUs, summing to 6.3 min.", "r²SCAN+rVV10 single point (24 atoms, 8 k-points, cell with vacuum): 14 s on 4 vCPUs (AMD EPYC).", "r²SCAN+rVV10 single point with band energies, 4 runs (cell with vacuum): from 38 s (36 atoms, 28 k-points, bands at 21 k-points) to 7.5 min (60 atoms, 9 k-points, bands at 14 k-points) on 16 vCPUs, summing to 16 min.", "r²SCAN+rVV10 single point with band energies, 2 runs (12 atoms, 48 k-points, bands at 1 k-point): 8 to 9 s each on 4 vCPUs (AMD EPYC).", "HSE06 single point with band energies (12 atoms, 48 k-points, bands at 2 k-points): 24 s on 32 vCPUs (AMD EPYC).", "HSE06 single point, 4 runs (cell with vacuum): from 83 s (24 atoms, 8 k-points) to 3.8 min (36 atoms, 4 k-points) on 16 vCPUs (Intel Xeon), summing to 10 min.", "Together these used 15 vCPU-hours.", "These runs were for 4 cuts of its faces together."]}}